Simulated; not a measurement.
{"formula": "FeRhSbO6", "space_group": "P-31c", "property": "magnetic ground state among collinear orders", "method": {"name": "r²SCAN+U (U = 2.5 eV on Fe)", "program": "dft", "known_error": "On oxides and halides with a U in our tests, it told rightly whether a magnet has a net moment or is an antiferromagnet in 158 of 184, missed measured ordered moments by 0.3 μB on average, and gave an order to 10 of 11 that really have none. Its competing phases and elements may have used one too. Put on one zero, their energies agreed within 0.13 meV per atom in nine of ten, but about one magnetic run in fifty ended in another state."}, "notes": ["The moments are spins alone, and a site's is that within a sphere whose radius is about 0.4 of its atom's shortest bond. That holds only a third to three quarters of a 4d or 5d ion's spin.", "The values with spin–orbit coupling rest on a further run, with no atom moved and the spins started along c. All the others leave it out.", "The magnetic orders were compared without spin–orbit coupling, which is strong on Rh, and can change which is lowest."], "caution": "Some of these results are doubtful; see the notes after them.", "structure": {"cell": {"a": 5.103, "c": 8.679}, "sites": [["Fe", "2b", 0, 0, 0], ["Rh", "2c", "1/3", "2/3", 0.25], ["Sb", "2d", "2/3", "1/3", 0.25], ["O", "12i", 0.0007, 0.3399, 0.1282]], "relaxed_in": "r²SCAN+U (U = 2.5 eV on Fe)", "starting_structure": "a calculated one from the Alexandria database"}, "values": {"magnetic_order": "ferrimagnetic", "kind_of_order_is_decided_in_this_method": false, "net_moment_μB_per_formula_unit": 1.0, "magnetisation_T": 0.12, "site_moments_μB": {"Fe": [4.05, -4.05], "Rh": 0.45, "O": [0.15, 0.0]}, "spin_polarisation_at_fermi_level_percent": -99, "whole_band_gap_of_the_insulating_spin_eV": 1.69, "with_spin_orbit": {"sizes_of_spin_moments_μB": {"Fe": 4.05, "Rh": 0.44}, "net_spin_moment_μB_per_formula_unit": 0.98}, "without_it_on_the_same_k_points": {"sizes_of_spin_moments_μB": {"Fe": 4.05, "Rh": 0.45}, "net_spin_moment_μB_per_formula_unit": 1.0}, "list_of_orders": [{"order": "the ground state's order (spins opposed in half of the Fe–Rh pairs at 3.66 Å, none of the Fe–Fe pairs at 5.10 Å and none of the Rh–Rh pairs at 5.25 Å)", "energy_meV_per_magnetic_atom": -1.2}, {"order": "parallel spins", "energy_meV_per_magnetic_atom": 0}, {"order": "spins opposed in half of the Fe–Rh pairs at 3.66 Å, none of the Fe–Fe pairs at 5.10 Å and all of the Rh–Rh pairs at 5.25 Å", "energy_meV_per_magnetic_atom": 4.8}, {"order": "Fe opposed to Rh (spins opposed in all of the Fe–Rh pairs at 3.66 Å, none of the Fe–Fe pairs at 5.10 Å and none of the Rh–Rh pairs at 5.25 Å)", "energy_meV_per_magnetic_atom": 16.2}]}, "ground_state": {"method": "r²SCAN+U", "program": "dft", "energy_above_hull_meV_per_atom": 120}, "notes_on_the_results": {"notes": ["By their coarse meshes of k-points, the list's energies can be several meV off.", "The polarisation is averaged over about 0.1 eV, and is negative since it favours the minority spin.", "The magnetic order is undecided, since the lowest states are too close to rank with confidence. One of them has a net moment of 6.0 μB per formula unit, and the values are for another. Spins are opposed in half of the Fe–Rh pairs at 3.66 Å and in all of the Fe–Fe pairs at 4.34 Å.", "This is the lowest state found from 11 collinear starts. The list's distances and energies, per Fe or Rh atom, are from rougher runs with fewer k-points, on the structure relaxed from parallel spins. With the full k-points, and relaxed only where that promised a gain, this state lies 1.2 meV per Fe or Rh atom below parallel spins. Relaxing this order promised next to no gain, so its structure is the one to which the parallel start relaxed. The list leaves out further states, from +7.5 up.", "The Rh ions lie on a symmetry axis and, by a rough count from the net moment, may have their d level partly filled, and no run started from a Jahn–Teller distortion that alternates from ion to ion. So r²SCAN+U could have missed a gap that needs such a distortion, or an order of the orbitals or charges.", "The electrons with a U may settle in several states, and this is the lowest that a search found in this cell.", "It is a half-metal, with its gap in the majority spin.", "The crystal comes out as a metal with its U, which suits insulators: a U favours moments, and an order of charges or orbitals that would open a gap can be missed."]}}